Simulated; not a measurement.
{"formula": "Ra3Np2N6", "space_group": "I4/mmm", "property": "relaxed structure and formation energy", "method": {"name": "r²SCAN", "program": "dft", "known_error": "On compounds of Pa to Cm in our tests, with or without rVV10, it missed over 50 measured formation enthalpies by 0.07 to 0.08 eV per atom and 147 volumes by 2.2% on average."}, "notes": ["DFT took every step of the relaxation. No distortion of lower symmetry was looked for, except any that an order of spins or orbitals brings, so the crystal may be unstable against one.", "The values with spin–orbit coupling rest on a further run, with no atom moved and the spins started along c. All the others leave it out. With Pa to Cm we haven't tested the coupling's effect on the formation energy against measurement, and it can differ much between functionals and between programs.", "The hull is built from a list of measured and predicted phases of these elements, in the same method. Most of those were relaxed by a learned potential and then loosely by DFT, which in a few left the potential's cell as it was.", "In our tests the cohesive energies of Th to Cm missed by up to 1 eV per atom.", "The states at the Fermi level are averaged over about 0.1 eV.", "A label such as Ra1 counts that element's sites, in the structure's order.", "The formation energy is relative to bcc Ra, α-Np and N₂ molecules.", "Our list of phases has no other structure of this formula, so none was compared.", "Nearly all the compounds of Ra from which the hull is built are copies of like elements' compounds, so a missing competing phase is likelier than usual.", "A partly filled 5f shell has several states in r²SCAN, and a calculation can end in one that is up to 0.1 eV per atom above the lowest, with another gap and another ranking of the magnetic orders. In our tests, r²SCAN's volumes for metals with moments on uranium, plutonium or americium ran from 6% too small to 15% too large.", "The moments on neptunium are the spins alone, without the orbital moment, which opposes the spin and is usually as large or larger. The real moments on neptunium, and their order, may be quite different, and in many such metals they vanish.", "Radium and neptunium have no stable isotopes, so this crystal is radioactive.", "DFT can miss strong correlation in the 5f bands of neptunium, so the real states at the Fermi level may be quite different.", "r²SCAN can give a metal moments that are too large, or that the real one lacks, and can choose the wrong order."], "structure": {"cell": {"a": 4.335, "c": 23.081}, "sites": [["Ra", "2a", 0, 0, 0], ["Ra", "4e", 0, 0, 0.1865], ["Np", "4e", 0, 0, 0.4024], ["N", "4e", 0, 0, 0.3167], ["N", "8g", 0, 0.5, 0.091]], "relaxed_in": "r²SCAN", "before_relaxation": {"source": "a guess, made by putting other elements into another crystal's structure, with its cell estimated from like compounds, by learned potentials and a fit to DFT's volumes", "space_group": "I4/mmm", "cell": {"a": 4.367, "c": 22.649}, "sites": [["Ra", "2a", 0, 0, 0], ["Ra", "4e", 0, 0, 0.1864], ["Np", "4e", 0, 0, 0.4029], ["N", "4e", 0, 0, 0.3138], ["N", "8g", 0, 0.5, 0.0904]]}}, "values": {"formation_energy_eV_per_atom": -0.989, "energy_above_hull_meV_per_atom": 36, "cohesive_energy_eV_per_atom": 4.79, "band_gap_eV": 0.0, "states_at_fermi_level_per_eV_per_atom": 0.56, "unenhanced_sommerfeld_coefficient_mJ_per_K2_per_mol_of_atoms": 1.31, "density_g_per_cm3": 9.46, "volume_Å3_per_atom": 19.72, "magnetic_order": "antiferromagnetic", "kind_of_order_is_decided_in_this_method": true, "net_moment_μB_per_formula_unit": 0.0, "formation_energy_with_spin_orbit_eV_per_atom": -1.039, "band_gap_with_spin_orbit_eV": 0.0, "states_at_fermi_level_with_spin_orbit_per_eV_per_atom": 0.48, "dimensions_of_bonding": 3, "is_polar": false, "nearest_neighbours_Å": {"Np–N": 1.98, "Ra–N": 3.01}, "neighbours": {"Ra1": "8 N at 3.02 Å [distorted RaN₈ cube]", "Ra2": "9 N (1 at 3.01, 4 at 3.07 and 4 at 3.09 Å)", "Np": "5 N (1 at 1.98 and 4 at 2.17 Å) [NpN₅ square pyramid]", "N1": "1 Np at 1.98 Å and 5 Ra (1 at 3.01 and 4 at 3.07 Å)", "N2": "2 Np at 2.17 Å (172° apart) and 4 Ra (2 at 3.02 and 2 at 3.09 Å)"}, "shortest_distances_of_other_pairs_Å": {"Ra–Np": 3.69}, "lowest_mixture_of_other_formulas": [{"formula": "Ra2NpN3", "space_group": "Cmme", "share_of_atoms": 0.654, "formation_energy_eV_per_atom": -1.0, "structure_is_by_analogy": true}, {"formula": "Np2N3", "space_group": "Ia-3", "share_of_atoms": 0.182, "formation_energy_eV_per_atom": -1.549, "structure_is_from": "the Materials Project"}, {"formula": "RaN2", "space_group": "C2/c", "share_of_atoms": 0.164, "formation_energy_eV_per_atom": -0.538, "structure_is_by_analogy": true}], "energy_above_that_mixture_meV_per_atom": 36}, "notes_on_the_results": {"notes": ["Through its 8 N, Ra1 shares faces with 2 Ra, edges with 4 Ra and 8 Np, and corners with 8 Ra. Through its 9 N, Ra2 shares faces with 5 Ra and 4 Np, edges with 4 Ra, and corners with 8 Ra and 1 Np. Through its 5 N, Np shares faces with 4 Ra, edges with 4 Ra, and corners with 1 Ra and 4 Np (Np–N–Np 172°).", "The relaxed crystal is itself among the listed phases, one built by analogy with a form of Ba₃Np₂N₆."]}, "run_times": {"relaxation_and_ground_state": ["r²SCAN single point, 10 runs (11 atoms): from 24 s (64 k-points, spin-polarised, light settings) to 65 s (144 k-points, spin-polarised, light settings) on 4 vCPUs, summing to 7.3 min.", "r²SCAN single point, 17 runs (spin-polarised): from 21 s (11 atoms, 49 k-points) to 2.1 min (22 atoms, 100 k-points, light settings) on 16 vCPUs, summing to 16 min.", "r²SCAN single point (22 atoms, 256 k-points, spin-polarised): 39 min on 32 vCPUs (Intel Xeon).", "r²SCAN relaxation, 2 runs (spin-polarised): 1.9 min (11 atoms, 243 k-points, 8 steps) and 4.1 min (22 atoms, 100 k-points, 6 steps) on 16 vCPUs (Intel Xeon).", "r²SCAN single point with band energies (22 atoms, 256 k-points, bands at 134 k-points, spin-polarised): 38 min on 32 vCPUs (Intel Xeon).", "r²SCAN single point with density of states (22 atoms, 60 k-points, 480-point k-mesh for the density of states, spin-polarised): 69 s on 16 vCPUs (Intel Xeon).", "r²SCAN+SOC single point with density of states (22 atoms, 60 k-points, 480-point k-mesh for the density of states): 21 min on 16 vCPUs (Intel Xeon).", "Together these used 54 vCPU-hours."]}}